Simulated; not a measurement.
{"formula": "Mg6RuTe2", "space_group": "P-62m", "property": "Bader charges", "method": {"name": "r²SCAN, with Bader's analysis of the density", "program": "our DFT code", "known_error": "In our tests on over 100 crystals, our DFT code's and VASP's mean charges of an element differed by 0.01 e in the median, and by about 0.3 e at most, in perchlorates, where our DFT code's match a calculation with all the electrons."}, "notes": ["A Bader charge is not an oxidation state: in a salt it's usually smaller, and in an alloy it also counts how the atoms share the space.", "Our own script averages the atoms' charges, and gives any maximum of the density on a bond between two like atoms of a non-metal or metalloid to those atoms.", "Electrons between the atoms, as in an electride, count as an atom's unless the density has a maximum there.", "The values leave out spin–orbit coupling.", "The remaining notes are on the crystal's structure and ground state.", "The magnetic orders were compared without spin–orbit coupling, which is strong on Ru, and can change which is lowest.", "r²SCAN can give a metal moments that are too large, or that the real one lacks, and can choose the wrong order."], "caution": "The crystal's structure or ground state is in some doubt; see the notes after the results.", "structure": {"cell": {"a": 7.679, "c": 3.982}, "sites": [["Mg", "3f", 0.35, 0, 0], ["Mg", "3g", 0.7663, 0, 0.5], ["Ru", "1a", 0, 0, 0], ["Te", "2d", "1/3", "2/3", 0.5]], "relaxed_in": "r²SCAN", "starting_structure": "a calculated one from the Alexandria database"}, "values": {"mean_charges_e": {"Mg": 1.48, "Ru": -5.0, "Te": -1.94}, "mean_basin_volumes_Å3": {"Mg": 7.9, "Ru": 58.0, "Te": 49.1}}, "ground_state": {"method": "r²SCAN", "program": "our DFT code", "energy_above_hull_meV_per_atom": 119, "magnetic_order": "ferromagnetic", "kind_of_order_is_decided_in_this_method": false}, "notes_on_the_results": {"notes": ["The remaining notes are on the crystal's structure and ground state.", "The magnetic order is undecided, since the lowest states are too close to rank with confidence."]}, "run_times": {"this_property": ["Our DFT code, r²SCAN single point with Bader charges (9 atoms, 624 k-points, spin-polarised): 65 s on 4 vCPUs (AMD EPYC)."]}}